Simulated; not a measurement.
{"formula": "Ba3(BO3)As", "space_group": "P6_3/mmc", "property": "Bader charges", "method": {"name": "r²SCAN, with Bader's analysis of the density", "program": "our DFT code", "known_error": "In our tests on over 100 crystals, our DFT code's and VASP's mean charges of an element differed by 0.01 e in the median, and by about 0.3 e at most, in perchlorates, where our DFT code's match a calculation with all the electrons."}, "notes": ["A Bader charge is not an oxidation state: in a salt it's usually smaller, and in an alloy it also counts how the atoms share the space.", "Our own script averages the atoms' charges, and gives any maximum of the density on a bond between two like atoms of a non-metal or metalloid to those atoms.", "The remaining notes are on the crystal's structure and ground state.", "The gap in r²SCAN is typically 20 to 30% too narrow, by our tests."], "structure": {"cell": {"a": 5.535, "c": 13.911}, "sites": [["Ba", "2b", 0, 0, 0.25], ["Ba", "4f", "1/3", "2/3", 0.6021], ["B", "2c", "1/3", "2/3", 0.25], ["As", "2a", 0, 0, 0], ["O", "6h", 0.4781, 0.9562, 0.25]], "relaxed_in": "r²SCAN", "starting_structure": "a measured one from the Crystallography Open Database"}, "values": {"mean_charges_e": {"Ba": 1.46, "B": 2.39, "As": -1.96, "O": -1.61}, "mean_basin_volumes_Å3": {"Ba": 27.3, "B": 1.9, "As": 51.5, "O": 16.4}}, "ground_state": {"method": "r²SCAN", "program": "our DFT code", "energy_above_hull_meV_per_atom": 0, "magnetic_order": "none"}, "run_times": {"this_property": ["Our DFT code, r²SCAN single point with Bader charges (16 atoms, 147 k-points): 31 s on 4 vCPUs (AMD EPYC)."]}}